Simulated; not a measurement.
{"formula": "YGeS3", "space_group": "P2_1/c", "property": "elastic stiffness", "method": {"name": "r²SCAN, from the stresses under small strains with the atoms relaxed, at 0 K", "program": "dft", "known_error": "In our tests of r²SCAN on semiconductors and insulators without moments, the bulk modulus was typically 6% from the measured one (167 crystals), and the shear modulus 4%, mostly too high (57)."}, "notes": ["The remaining notes are on the crystal's structure and ground state.", "The gap in r²SCAN is typically 20 to 30% too narrow, by our tests."], "caution": "Some of these results are doubtful; see the notes after them.", "structure": {"cell": {"a": 6.556, "b": 7.114, "c": 11.423, "beta": 123.08}, "sites": [["Y", "4e", 0.2056, 0.1228, 0.2579], ["Ge", "4e", 0.1508, 0.6104, 0.0683], ["S", "4e", 0.0752, 0.1682, 0.9188], ["S", "4e", 0.277, 0.6977, 0.9326], ["S", "4e", 0.4275, 0.03, 0.7632]], "relaxed_in": "r²SCAN", "starting_structure": "a calculated one from the Alexandria database"}, "values": {"bulk_modulus_GPa": null, "shear_modulus_GPa": null, "young_modulus_GPa": null, "poisson_ratio": null, "elastically_stable": null, "elastic_constants_GPa": null, "density_g_per_cm3": 3.83}, "ground_state": {"method": "r²SCAN", "program": "dft", "energy_above_hull_meV_per_atom": 65, "magnetic_order": "none"}, "notes_on_the_results": {"notes": ["A strain of about 1% moves atoms by up to 0.19 Å, too far for the stresses to be taken as linear in it, so there are no reliable elastic constants. The crystal is very soft along that motion, or unstable. Atoms of the site S2, counting that element's sites in the structure's order, move furthest, one of them roughly along [201], under the strain ε₅ = +1.5%, ε₆ = −1.5% (x along a and y in the plane of a and b).", "A linear fit to the stresses all the same gives, in GPa, C₁₁ = 83.9, C₁₂ = 37.2, C₁₃ = 29.2, C₂₂ = 99.2, C₂₃ = 37.1, C₃₃ = 43.0, C₄₄ = 4.8, C₅₅ = 12.8, C₆₆ = 24.0, C₁₅ = −1.3, C₂₅ = −10.1, C₃₅ = 1.4, C₄₆ = 17.9 (atoms relaxed under strains of about 1%, x along a and y in the plane of a and b). By those the crystal would be mechanically unstable, but such a fit can't show that it is. These numbers may be far off, and don't count as results."]}, "run_times": {"this_property": ["r²SCAN relaxation in a fixed cell for the elastic constants, 8 runs (20 atoms, 48 k-points): from 13 s (5 steps) to 39 s (7 steps) on 16 vCPUs (AMD EPYC), summing to 3.1 min."]}}